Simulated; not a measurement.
{"formula": "Ra2CeOsO6", "space_group": "Fm-3m", "property": "electric field gradients and quadrupole couplings", "method": {"name": "r²SCAN", "program": "dft", "known_error": "In our tests on 74 crystals, none a known magnet or with a U, 83 quadrupole couplings lay typically 10% from the measured ones, but small ones can be far off, and in four salts with nearly degenerate d orbitals Fe's Mössbauer splittings were mostly 1.6 to 3 times too large."}, "notes": ["The gradients are for atoms at rest. Vzz is the tensor's principal value of largest size. A coupling is the size of eQVzz/h, for the isotope's tabulated quadrupole moment Q (Stone, IAEA, INDC(NDS)-0833, 2021).", "Spin–orbit coupling is left out, which can move the gradients at and beside Ce and Os. In our tests it moved some heavy elements' by next to nothing, and Bi's in Bi₂Se₃ by over half.", "We haven't compared a gradient at Ra with measurement, so the known error doesn't cover it.", "The remaining notes are on the crystal's structure and ground state.", "Nearly all the compounds of Ra from which the hull is built are copies of like elements' compounds, so a missing competing phase is likelier than usual.", "r²SCAN leaves the 4f electron of trivalent Ce at the Fermi level, which can make an insulator a metal. A partly filled 4f shell has several states in r²SCAN, and a calculation can end in one that is up to 0.1 eV per atom above the lowest.", "Without a U, r²SCAN can turn an insulating oxide or halide with moments into a metal.", "The magnetic orders were compared without spin–orbit coupling, which is strong on Os, and can change which is lowest.", "r²SCAN can give a metal moments that are too large, or that the real one lacks, and can choose the wrong order."], "caution": "Some of these results are doubtful; see the notes after them.", "values": {"sites": {"Ra": {"Vzz_1e21_V_per_m2": -3.49, "asymmetry": 0.4}, "Ce": {"Vzz_1e21_V_per_m2": null}, "Os": {"Vzz_1e21_V_per_m2": null}, "O": {"Vzz_1e21_V_per_m2": 5.06, "asymmetry": 0.32, "Vzz_axis": "along ⟨100⟩", "isotope": "17O", "quadrupole_coupling_size_MHz": 3.13, "highest_NQR_line_MHz": 0.923}}}, "structure": {"cell": {"a": 8.542}, "sites": [["Ra", "8c", 0.25, 0.25, 0.25], ["Ce", "4a", 0, 0, 0], ["Os", "4b", 0.5, 0.5, 0.5], ["O", "24e", 0.2654, 0, 0]], "relaxed_in": "r²SCAN", "starting_structure": "a guess, made by putting other elements into another crystal's structure, with its cell estimated from like compounds, by learned potentials and a fit to DFT's volumes"}, "ground_state": {"method": "r²SCAN", "program": "dft", "energy_above_hull_meV_per_atom": 0, "magnetic_order": "ferrimagnetic"}, "notes_on_the_results": {"notes": ["In 10²¹ V/m², Vzz comes out as +5.89 (asymmetry 0.00) at Ce. That isn't given as a value, since the f shell may be partly filled, and this calculation can't be relied on for which of its orbitals are filled.", "In 10²¹ V/m², Vzz comes out as +14.7 (asymmetry 0.00) at Os. That isn't given as a value, since this run lacks the harder PAW data that we use for that element.", "By Löwdin's projections, O's p orbital along the axis of Vzz holds 1.54 electrons, and the two across it 1.69 each on average. These counts move charge from anions to cations, so they compare only between sites with like neighbours, and to about 0.03 electron. In our tests an imbalance of under 0.2 electron followed the gradient poorly.", "At Ra, a coarser mesh of k-points may change the gradient by up to a quarter, or by 0.04 × 10²¹ V/m² where it is small.", "The gradients are those of the magnetic state, whose order, uneven filling of the orbitals or slight distortion can give a site a gradient or an asymmetry that the structure's symmetry forbids. Where it makes a site's atoms differ, the largest is given. Vzz runs from +4.09 to +5.06 at O, from +4.29 to +5.89 at Ce and from +12.5 to +14.7 at Os. An NQR line leaves out the hyperfine field of that order, which would split it.", "The remaining notes are on the crystal's structure and ground state.", "The Os ions lie on a symmetry axis and, by a rough count from the net moment, may have their d level partly filled. Uniform strains that split it led to no clearly lower state, but no run started from a Jahn–Teller distortion that alternates from ion to ion. So r²SCAN could have missed a gap that needs such a distortion, or an order of the orbitals or charges.", "In its magnetic order, a distortion strains the crystal by up to 0.3% and shifts atoms by up to 0.03 Å, which is averaged out in the structure that is given.", "Spin–orbit coupling takes the ground state's density of states at the Fermi level from 0.39 to 0.48 per eV per atom."]}, "run_times": {"this_property": ["r²SCAN single point with electric field gradients, 2 runs (20 atoms, spin-polarised): 1.9 min (256 k-points) and 2.2 min (640 k-points) on 16 vCPUs (Intel Xeon).", "r²SCAN single point (20 atoms, 256 k-points, spin-polarised): 1.7 min on 16 vCPUs (Intel Xeon).", "Together these used 93 vCPU-minutes."]}}